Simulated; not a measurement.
{"formula": "PbMn5Cl12", "space_group": "C2/m", "property": "electric field gradients and quadrupole couplings", "method": {"name": "r²SCAN+U+rVV10 (U = 1.7 eV on Mn)", "program": "dft", "known_error": "In our tests on 74 crystals, none a known magnet or with a U, 83 quadrupole couplings lay typically 10% from the measured ones, but small ones can be far off, and in four salts with nearly degenerate d orbitals Fe's Mössbauer splittings were mostly 1.6 to 3 times too large."}, "notes": ["The gradients are for atoms at rest. Vzz is the tensor's principal value of largest size. A coupling is the size of eQVzz/h, for the isotope's tabulated quadrupole moment Q (Stone, IAEA, INDC(NDS)-0833, 2021). A site's number counts its element's sites in the structure's order.", "Spin–orbit coupling is left out, which can move the gradients at and beside Pb. In our tests it moved some heavy elements' by next to nothing, and Bi's in Bi₂Se₃ by over half.", "We haven't compared a gradient at Pb with measurement, so the known error doesn't cover it.", "The gradients are those of the magnetic state, whose order, uneven filling of the orbitals or slight distortion can give a site a gradient or an asymmetry that the structure's symmetry forbids. Where it makes a site's atoms differ, the largest is given. An NQR line leaves out the hyperfine field of that order, which would split it.", "The remaining notes are on the crystal's structure and ground state.", "In our tests on five chlorides and bromides, the gap in r²SCAN with a U was up to 1.5 eV too narrow.", "With spin–orbit coupling a gap in r²SCAN+U+rVV10 is usually too narrow, so it needn't be nearer the real one than the gap without.", "r²SCAN+U+rVV10 can choose the wrong magnetic order, or give one to a crystal that really has none."], "caution": "Some of these results are doubtful; see the notes after them.", "values": {"sites": {"Pb": {"Vzz_1e21_V_per_m2": 8.59, "asymmetry": 0.01}, "Mn1": {"Vzz_1e21_V_per_m2": 1.55, "asymmetry": 0.34, "isotope": "55Mn", "quadrupole_coupling_size_MHz": 12.4, "highest_NQR_line_MHz": 3.63}, "Mn2": {"Vzz_1e21_V_per_m2": -0.176, "asymmetry": 0.05, "isotope": "55Mn", "quadrupole_coupling_size_MHz": 1.41, "highest_NQR_line_MHz": 0.421}, "Mn3": {"Vzz_1e21_V_per_m2": 1.5, "asymmetry": 0.21, "isotope": "55Mn", "quadrupole_coupling_size_MHz": 11.9, "highest_NQR_line_MHz": 3.55}, "Cl1": {"Vzz_1e21_V_per_m2": -3.04, "asymmetry": 0.01, "Vzz_axis": "at 59° to its shortest bond (to Mn)", "isotope": "35Cl", "quadrupole_coupling_size_MHz": 6.01, "highest_NQR_line_MHz": 3.0}, "Cl2": {"Vzz_1e21_V_per_m2": 1.72, "asymmetry": 0.87, "Vzz_axis": "along b", "isotope": "35Cl", "quadrupole_coupling_size_MHz": 3.4, "highest_NQR_line_MHz": 1.9}, "Cl3": {"Vzz_1e21_V_per_m2": -3.8, "asymmetry": 0.01, "Vzz_axis": "at 59° to its shortest bond (to Mn)", "isotope": "35Cl", "quadrupole_coupling_size_MHz": 7.5, "highest_NQR_line_MHz": 3.75}, "Cl4": {"Vzz_1e21_V_per_m2": 1.71, "asymmetry": 0.86, "Vzz_axis": "at 42° to its shortest bond (to Mn)", "isotope": "35Cl", "quadrupole_coupling_size_MHz": 3.37, "highest_NQR_line_MHz": 1.89}}}, "structure": {"cell": {"a": 6.564, "b": 11.368, "c": 11.807, "beta": 100.68}, "sites": [["Pb", "2a", 0, 0, 0], ["Mn", "2d", 0, 0.5, 0.5], ["Mn", "4g", 0, 0.3333, 0], ["Mn", "4h", 0, 0.1664, 0.5], ["Cl", "4i", 0.1263, 0, 0.3821], ["Cl", "4i", 0.33, 0, 0.8729], ["Cl", "8j", 0.1288, 0.3338, 0.3849], ["Cl", "8j", 0.2286, 0.1862, 0.1271]], "relaxed_in": "r²SCAN+U+rVV10 (U = 1.7 eV on Mn)", "starting_structure": "a calculated one from the Alexandria database"}, "ground_state": {"method": "r²SCAN+U+rVV10", "program": "dft", "energy_above_hull_meV_per_atom": 31, "magnetic_order": "ferrimagnetic", "kind_of_order_is_decided_in_this_method": false}, "notes_on_the_results": {"notes": ["By Löwdin's projections, Cl1's p orbital along the axis of Vzz holds 1.90 electrons, and the two across it 1.87 each on average; Cl2's p orbital along the axis of Vzz holds 1.85 electrons, and the two across it 1.85 each on average; Cl3's p orbital along the axis of Vzz holds 1.90 electrons, and the two across it 1.86 each on average. These counts move charge from anions to cations, so they compare only between sites with like neighbours, and to about 0.03 electron. In our tests an imbalance of under 0.2 electron followed the gradient poorly.", "Where the asymmetry is near 1, Vzz's sign and axis say little.", "The remaining notes are on the crystal's structure and ground state.", "The magnetic order is undecided, since the lowest states are too close to rank with confidence."]}, "run_times": {"this_property": ["r²SCAN+U+rVV10 single point with electric field gradients (18 atoms, 96 k-points, spin-polarised): 26 s on 16 vCPUs (AMD EPYC).", "r²SCAN+U+rVV10 single point (18 atoms, 96 k-points, spin-polarised): 2.2 min on 16 vCPUs (Intel Xeon).", "Together these used 43 vCPU-minutes."]}}